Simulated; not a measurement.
{"formula": "Ni4Nb2O9", "space_group": "Pbcn", "property": "surface energy and band edges", "of": {"face": "(0 0 1)", "termination": "half a plane of Ni, with O at 1.07 Å, O at 1.26 Å, O at 1.42 Å, Nb at 2.11 Å, Ni at 2.71 Å, 3 O at 3.62 Å, Ni at 4.52 Å, Nb at 5.12 Å, O at 5.81 Å, O at 5.97 Å, O at 6.16 Å and 2 Ni at 7.20 Å beneath it as cut"}, "method": {"name": "r²SCAN+U (U = 2.4 eV on Ni) on a slab, with HSE06 for the band edges that are marked so", "program": "dft", "known_error": "Magnets with a gap are untested, and on ten faces of other crystals ionisation energies were on average 0.8 eV too low in r²SCAN and 0.4 eV off in HSE06, and up to 1.7 and 1.1 too low. No slab in those tests had a U."}, "notes": ["The slab was started in the crystal's magnetic order, and no other was tried at the face.", "The band edges are the crystal's own, and leave out the face's states in the gap.", "The moments are sizes, for each element's outermost atoms, however deep those lie. Each is within a sphere whose radius is about 0.4 of its atom's shortest bond, so a change in that bond at the face changes the value by that alone.", "The cut leaves half of one plane on each side, and a face that ends in a whole plane can have very different values.", "The cut breaks 27.1 Ni–O (2.04 to 2.19 Å) bonds per nm², for the two new faces together.", "With a U, the d or f electrons at a face may have several states, and no other was sought.", "The slab is bare and stoichiometric. A learned potential (PET-OMat) chose its cut and starting positions, from which r²SCAN+U relaxed it, with its middle held. A reconstruction may have been missed.", "The remaining notes are on the crystal's structure and ground state.", "In our tests on oxides of divalent Mn or Ni, the gap in r²SCAN with a U was mostly too narrow, by up to 1.8 eV.", "r²SCAN+U can choose the wrong magnetic order, or give one to a crystal that really has none."], "values": {"surface_energy_J_per_m2": 1.45, "ionisation_energy_eV": 4.93, "electron_affinity_eV": 2.1, "ionisation_energy_hse06_eV": 5.51, "electron_affinity_hse06_eV": 1.6, "gap_at_face_eV": 1.52, "empty_surface_states_below_conduction_bottom_eV": 1.31, "tensile_surface_stress_averaged_over_directions_N_per_m": -2.4, "outer_atoms_move_out_from_slab_middle_A": {"Ni": -0.51}, "moment_within_spheres_of_topmost_atoms_μB": {"Ni": 1.55}, "their_moment_within_spheres_in_the_crystal_μB": {"Ni": 1.67}}, "structure": {"cell": {"a": 8.734, "b": 5.078, "c": 14.343}, "sites": [["Ni", "8d", 0.1638, -0.004, 0.187], ["Ni", "8d", 0.1649, 0.0067, 0.502], ["Nb", "8d", 0.0303, 0.5041, 0.8551], ["O", "4c", 0, 0.785, 0.25], ["O", "8d", 0.0048, 0.1652, 0.0856], ["O", "8d", 0.1491, 0.348, 0.2512], ["O", "8d", 0.1654, 0.3338, 0.5967], ["O", "8d", 0.1698, 0.3288, 0.9274]], "relaxed_in": "r²SCAN+U (U = 2.4 eV on Ni)", "starting_structure": "a measured one from the Crystallography Open Database", "slab": {"atoms": 120, "thickness_A": 28.7, "surface_cell": {"a": 5.08, "b": 8.73, "gamma": 90.0}}}, "ground_state": {"method": "r²SCAN+U", "program": "dft", "energy_above_hull_meV_per_atom": 12, "magnetic_order": "ferrimagnetic"}, "notes_on_the_results": {"notes": ["Another cut of this face gives 1.52 J/m².", "The remaining notes are on the crystal's structure and ground state.", "Its opposed Ni moments are equal, as in an antiferromagnet, and it counts as ferrimagnetic only because no symmetry relates their sites."]}, "run_times": {"this_property": ["The learned potential PET-OMat, first guess at the structure, which DFT may not use (60 atoms): 10 s on 4 vCPUs (Intel Xeon).", "The learned potential PET-OMat, screening and relaxations of candidate slabs, 5 runs: from 15 s (at most 96 atoms) to 22 min (at most 197 atoms, 12 faces) on 16 vCPUs, summing to 34 min.", "r²SCAN+U relaxation in a fixed cell, 2 runs (120 atoms, spin-polarised, cell with vacuum): 8 s (4 k-points, 5 steps) and 12 s (8 k-points, 6 steps) on one H100 GPU.", "r²SCAN+U relaxation in a fixed cell, 6 runs (spin-polarised, cell with vacuum): from 61 s (60 atoms, 8 k-points, 5 steps) to 17 min (180 atoms, 8 k-points, 4 steps) on 16 vCPUs (Intel Xeon), summing to 28 min.", "r²SCAN+U single point, 13 runs (spin-polarised): from 24 s (60 atoms, 6 k-points, cell with vacuum) to 13 min (180 atoms, 8 k-points, cell with vacuum) on 16 vCPUs, summing to 39 min.", "r²SCAN+U single point, 2 runs (60 atoms, spin-polarised): 93 s (32 k-points) and 1.8 min (24 k-points) on 4 vCPUs.", "r²SCAN+U single point with band energies, 5 runs (spin-polarised): from 31 s (60 atoms, 18 k-points, bands at 1 k-point) to 18 min (180 atoms, 8 k-points, bands at 22 k-points, cell with vacuum) on 16 vCPUs, summing to 40 min.", "HSE06 single point with band energies (60 atoms, 8 k-points, bands at 1 k-point, spin-polarised): 1.8 min on 32 vCPUs (AMD EPYC).", "HSE06 single point, 4 runs (spin-polarised, cell with vacuum): from 5.0 min (60 atoms, 6 k-points) to 18 min (120 atoms, 3 k-points) on 16 vCPUs, summing to 38 min.", "Together these used 49 vCPU-hours and 20 s of an H100.", "These runs were for 4 cuts of its faces together."]}}